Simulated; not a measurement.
{"formula": "C10H16N4Se3", "space_group": "P2_1", "property": "band gap", "method": {"name": "HSE06, without phonons or spin–orbit coupling, but for the values that name the coupling", "program": "dft", "known_error": ""}, "notes": ["Coordinates of k are in the reciprocal axes of the conventional cell."], "values": {"band_gap_eV": 3.09, "gap_type": "indirect", "valence_top_at": "zone-boundary point k = (0, 0, 0.5)", "conduction_bottom_at": "zone-boundary point k = (0.5, 0, −0.5)", "least_direct_gap_eV": 3.23, "least_direct_gap_at": "zone-boundary point k = (0.5, 0, −0.5)", "band_gap_with_spin_orbit_eV": 3.05}, "structure": {"cell": {"a": 5.15, "b": 10.486, "c": 12.758, "beta": 100.01}, "sites": [["C", "2a", 0.0009, 0, 0.1088], ["C", "2a", 0.0719, 0.7803, 0.6324], ["C", "2a", 0.0761, 0.9992, 0.749], ["C", "2a", 0.1405, 0.9038, 0.582], ["C", "2a", 0.1515, 0.3002, 0.3061], ["C", "2a", 0.1793, 0.5614, 0.9844], ["C", "2a", 0.1958, 0.4196, 0.1372], ["C", "2a", 0.3639, 0.1083, 0.6573], ["C", "2a", 0.3669, 0.4101, 0.6818], ["C", "2a", 0.4907, 0.8057, 0.2479], ["H", "2a", 0.0198, 0.3965, 0.8947], ["H", "2a", 0.0235, 0.438, 0.4775], ["H", "2a", 0.0081, 0.7105, 0.5698], ["H", "2a", 0.0512, 0.5338, 0.8167], ["H", "2a", 0.1599, 0.6653, 0.9797], ["H", "2a", 0.1852, 0.2174, 0.2587], ["H", "2a", 0.1588, 0.4138, 0.689], ["H", "2a", 0.2059, 0.0255, 0.1079], ["H", "2a", 0.2451, 0.7434, 0.6857], ["H", "2a", 0.292, 0.7922, 0.2654], ["H", "2a", 0.3132, 0.8949, 0.5439], ["H", "2a", 0.3349, 0.3218, 0.3602], ["H", "2a", 0.3816, 0.393, 0.5988], ["H", "2a", 0.3854, 0.5363, 0.9842], ["H", "2a", 0.4733, 0.8305, 0.1636], ["H", "2a", 0.4564, 0.5028, 0.7046], ["N", "2a", 0.089, 0.4074, 0.2318], ["N", "2a", 0.1116, 0.523, 0.0853], ["N", "2a", 0.1977, 1.0022, 0.6648], ["N", "2a", 0.3699, 0.1851, 0.7381], ["Se", "2a", 0.1465, 0.1294, 0.8475], ["Se", "2a", 0.4248, 0.3001, 0.0986], ["Se", "2a", 0.4553, 0.6255, 0.4546]], "relaxed_in": "r²SCAN+rVV10", "starting_structure": "a measured one from the Crystallography Open Database"}, "ground_state": {"method": "r²SCAN+rVV10", "program": "dft", "energy_above_hull_meV_per_atom": 181, "band_gap_eV": 2.45, "magnetic_order": "none"}, "notes_on_the_results": {"notes": ["The gap with spin–orbit coupling is HSE06's, less the 0.04 eV that the coupling takes from the gap in r²SCAN on this structure.", "The remaining notes are on the crystal's structure and ground state.", "Its volume ends 5% smaller than in the measured structure from which it began. The calculation leaves out thermal and zero-point expansion."]}, "run_times": {"this_property": ["HSE06 single point with band energies (66 atoms, 20 k-points, bands at 6 k-points): 2.0 min on 32 vCPUs (Intel Xeon).", "r²SCAN single point, 2 runs (66 atoms): 28 s (16 k-points) and 35 s (72 k-points) on 16 vCPUs (Intel Xeon).", "r²SCAN single point with band energies, 3 runs (66 atoms, 16 k-points): from 17 s (bands at 10 k-points) to 31 s (bands at 22 k-points) on 16 vCPUs, summing to 72 s.", "r²SCAN+SOC single point with band energies (66 atoms, 16 k-points, with a search for the band edges over many further k-points): 4.4 min on 16 vCPUs (Intel Xeon).", "Together these used 2.9 vCPU-hours.", "Of these, the runs added for a study of the band edges with spin–orbit coupling (methods run: r²SCAN, r²SCAN+SOC) used 1.8 vCPU-hours.", "A calculation may also rest on runs that weren't added for it."]}}